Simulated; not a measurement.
{"formula": "AgNbTe2", "space_group": "Cm", "property": "electric field gradients and quadrupole couplings", "method": {"name": "r²SCAN+rVV10", "program": "dft", "known_error": "In our tests on 74 crystals, 83 quadrupole couplings of various elements lay typically 10% from the measured ones, and within 25% four times in five, though small ones can be far off."}, "notes": ["The gradients are for atoms at rest. Vzz is the tensor's principal value of largest size. A coupling is the size of eQVzz/h, for the isotope's tabulated quadrupole moment Q (Stone, IAEA, INDC(NDS)-0833, 2021). A site's number counts its element's sites in the structure's order.", "Spin–orbit coupling is left out, which can move the gradients at and beside Te. In our tests it moved some heavy elements' by next to nothing, and Bi's in Bi₂Se₃ by over half.", "The remaining notes are on the crystal's structure and ground state.", "r²SCAN+rVV10 puts Cu's and Ag's filled d levels too high, so such a compound's gap is typically 0.6 to 1.1 eV too narrow, and can close."], "structure": {"cell": {"a": 16.88, "b": 3.675, "c": 6.677, "beta": 108.75}, "sites": [["Ag", "2a", 0, 0, 0], ["Ag", "2a", 0.0146, 0, 0.5909], ["Nb", "2a", 0.2376, 0, 0.6185], ["Nb", "2a", 0.7506, 0, 0.2671], ["Te", "2a", 0.1571, 0, 0.9513], ["Te", "2a", 0.3732, 0, 0.4751], ["Te", "2a", 0.6115, 0, 0.3986], ["Te", "2a", 0.8343, 0, 0.9412]], "relaxed_in": "r²SCAN+rVV10", "starting_structure": "a calculated one from the Alexandria database"}, "values": {"sites": {"Ag1": {"Vzz_1e21_V_per_m2": -13.8, "asymmetry": 0.18}, "Ag2": {"Vzz_1e21_V_per_m2": -2.79, "asymmetry": 0.44}, "Nb1": {"Vzz_1e21_V_per_m2": -4.06, "asymmetry": 0.6, "Vzz_axis": "towards a neighbouring Te", "isotope": "93Nb", "quadrupole_coupling_size_MHz": 31.4, "highest_NQR_line_MHz": 5.08}, "Nb2": {"Vzz_1e21_V_per_m2": -4.1, "asymmetry": 0.7, "Vzz_axis": "towards a neighbouring Te", "isotope": "93Nb", "quadrupole_coupling_size_MHz": 31.7, "highest_NQR_line_MHz": 5.07}, "Te1": {"Vzz_1e21_V_per_m2": 12.6, "asymmetry": 0.62}, "Te2": {"Vzz_1e21_V_per_m2": -7.71, "asymmetry": 0.02}, "Te3": {"Vzz_1e21_V_per_m2": 5.57, "asymmetry": 0.6}, "Te4": {"Vzz_1e21_V_per_m2": -10.9, "asymmetry": 0.39}}}, "ground_state": {"method": "r²SCAN+rVV10", "program": "dft", "energy_above_hull_meV_per_atom": 93, "magnetic_order": "none"}, "notes_on_the_results": {"notes": ["By Löwdin's projections, Nb1's d orbitals hold 4.38 electrons, and dxy + dx²−y² − (dxz + dyz)/2 − dz² is −0.13, with z along the axis of Vzz; Nb2's d orbitals hold 4.40 electrons, and dxy + dx²−y² − (dxz + dyz)/2 − dz² is −0.17, with z along the axis of Vzz. These counts move charge from anions to cations, so they compare only between sites with like neighbours, and to about 0.03 electron. A positive imbalance makes Vzz more positive, but uneven p orbitals, which aren't counted, often outweigh it.", "At Ag1, Ag2, Te1, Te2, Te3 and Te4, a coarser mesh of k-points may change the gradient by up to a quarter, or by 0.04 × 10²¹ V/m² where it is small."]}, "run_times": {"this_property": ["r²SCAN+rVV10 single point with electric field gradients, 2 runs (8 atoms): 42 s (1,080 k-points) and 86 s (2,112 k-points) on 16 vCPUs (Intel Xeon).", "r²SCAN+rVV10 single point (8 atoms, 480 k-points): 30 s on 16 vCPUs (Intel Xeon).", "Together these used 42 vCPU-minutes."]}}